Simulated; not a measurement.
{"formula": "CaBi2Sb", "space_group": "P4/mmm", "property": "Mössbauer parameters", "of": {"nucleus": "121Sb"}, "method": {"name": "r²SCAN+rVV10", "program": "dft", "known_error": "In our tests its isomer shifts missed 16 measured ones by 0.5 mm/s on average, and its quadrupole couplings missed 83 measured ones of various elements, three of them Sb's, by 10% in the median."}, "notes": ["The parameters are for atoms at rest. Velocities are for the γ ray of 37.13 keV. The coupling is eQVzz, for the ground level's tabulated quadrupole moment Q of −543 mb (Stone, IAEA, INDC(NDS)-0833, 2021).", "The isomer shift is against InSb, from the density at the nucleus by a straight line that is fitted to the measured shifts of 16 sites. In our tests that line put InSb itself at +0.47 mm/s, and not at zero. How well it ranks similar crystals hasn't been tested.", "Spin–orbit coupling is left out, which can move the gradients at and beside Bi and Sb. In our tests it moved some heavy elements' by next to nothing, and Bi's in Bi₂Se₃ by over half."], "structure": {"cell": {"a": 4.764, "c": 5.15}, "sites": [["Ca", "1a", 0, 0, 0], ["Bi", "2e", 0, 0.5, 0.5], ["Sb", "1c", 0.5, 0.5, 0]], "relaxed_in": "r²SCAN+rVV10", "starting_structure": "a calculated one from the Alexandria database"}, "values": {"sites": {"Sb": {"isomer_shift_mm_per_s": -2.61, "quadrupole_coupling_mm_per_s": -12.01, "Vzz_1e21_V_per_m2": 27.4, "asymmetry": 0, "Vzz_axis": "along c"}}}, "ground_state": {"method": "r²SCAN+rVV10", "program": "dft", "energy_above_hull_meV_per_atom": 126, "magnetic_order": "none"}, "notes_on_the_results": {"notes": ["By Löwdin's projections, Sb's valence shell holds 1.80 s and 3.44 p electrons, of which the p orbital along the axis of Vzz holds 0.95 electrons, and the two across it 1.24 each on average. These counts move charge from anions to cations, so they compare only between sites with like neighbours, and to about 0.03 electron. In our tests such counts followed large changes of a gradient, but not always those of about 10%. In a few test crystals an s electron was worth about −19 mm/s of shift, and a p electron +1."]}, "run_times": {"this_property": ["r²SCAN+rVV10 single point with electric field gradients, 2 runs (4 atoms): 9 s (3,168 k-points) and 14 s (8,624 k-points) on 16 vCPUs (AMD EPYC).", "r²SCAN+rVV10 single point (4 atoms, 1,764 k-points): 21 s on 4 vCPUs (AMD EPYC).", "Together these used 7.5 vCPU-minutes."]}}